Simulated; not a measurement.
{"formula": "SrPd2SnP", "space_group": "P4/nmm", "property": "orbital make-up of the electronic states", "method": {"name": "r²SCAN, with Löwdin's projections of the states", "program": "our DFT code", "known_error": "In our tests on 61 crystals, our DFT code and VASP agreed within 0.05 eV on a centre and 1 point on a share nine times in ten, but another choice of orbitals often changes a share by 10 to 60% of itself, and typically moves a centre by 0.1 eV, or by 0.3 for an early metal's d and 0.7 for a metal's p."}, "notes": ["Our DFT code projects the states on free atoms' orbitals, made orthogonal by Löwdin's method, and our own script averages over energy, so counts and shares are approximate.", "A shell's centre is the mean energy of the middle 80% of its filled states, over all its element's atoms, and its marks are the means around their 10% and 90% points. Its count includes its share of the bonds, so a formally empty shell has one too.", "Energies are from the Fermi level, and states are counted down to −12 eV, or −17 for Sn 5s, Sn 5p and P 3p. A shell may have gaps between its marks, so its centre is a mean and needn't be a level. Weight in a distant band can pull a mark far out, and the centre too.", "Densities of states are of both spins, and are converged to about 5%, except beside narrow peaks and in dips. Those at the Fermi level are averaged over about 0.1 eV, so beside a steep edge they take in its tail.", "The rest of the states lies in shells that aren't named, such as most elements' outer s, or in no orbital, as between the atoms. Most metals' empty p shells aren't projected on, so their neighbours' counts and shares take in part of that weight.", "The empty d shell of Sr is projected on for the shares, and not for the counts.", "The d shell of Sr is wide enough to take in part of the neighbours' states, so its weight at the Fermi level can be too high.", "These states are calculated without spin–orbit coupling, which would split Sn 5p."], "values": {"filled_shells": {"Pd 4d": {"electrons_per_atom": 9.3, "centre_eV": -3.44, "lower_mark_eV": -5.2, "upper_mark_eV": -1.7}, "Sn 5s": {"electrons_per_atom": 1.4, "centre_eV": -7.62, "lower_mark_eV": -10.2, "upper_mark_eV": -1.9}, "Sn 5p": {"electrons_per_atom": 2.9, "centre_eV": -3.22, "lower_mark_eV": null, "upper_mark_eV": -0.6}, "P 3p": {"electrons_per_atom": 3.9, "centre_eV": -3.75, "lower_mark_eV": -5.6, "upper_mark_eV": -0.5}}, "states_at_the_fermi_level_per_eV_per_atom": 0.47, "mean_states_per_eV_per_atom_in_ranges_from_the_fermi_level": {"−1.5 to 0 eV": 0.55, "−0.3 to 0 eV": 0.5, "0 to 0.3 eV": 0.48, "0 to 1.5 eV": 0.35}, "shares_at_the_fermi_level_percent": {"Pd 4d": 30, "P 3p": 27, "Sr 4d": 16, "Sn 5p": 14, "Sn 5s": 3, "the rest": 9}, "states_at_the_fermi_level_per_eV_per_atom_of_its_element": {"Sr 4d": 0.38, "Pd 4d": 0.36, "Sn 5s": 0.082, "Sn 5p": 0.32, "P 3p": 0.65}}, "structure": {"origin_choice": 2, "cell": {"a": 4.372, "c": 10.584}, "sites": [["Sr", "2c", 0.25, 0.25, 0.2277], ["Pd", "2a", 0.75, 0.25, 0], ["Pd", "2c", 0.25, 0.25, 0.6579], ["Sn", "2b", 0.75, 0.25, 0.5], ["P", "2c", 0.25, 0.25, 0.8833]], "relaxed_in": "r²SCAN", "starting_structure": "a calculated one from the Open Quantum Materials Database"}, "ground_state": {"method": "r²SCAN", "program": "our DFT code", "energy_above_hull_meV_per_atom": 57, "magnetic_order": "none"}, "notes_on_the_results": {"notes": ["Part of Sn 5p lies far down, among the s bands, which pull its lower mark down to −7.3 eV, so that isn't given as a value.", "Within 1.5 eV of the Fermi level the density of states, per eV and atom and averaged over about 0.1 eV, is highest (0.77) at −1.00 eV. It stays above half of that from −1.48 to +0.53 eV. Within 1.5 eV of the Fermi level it is lowest (0.20) at the upper end of that range."]}, "run_times": {"this_property": ["Our DFT code, r²SCAN single point with density of states, 2 runs (10 atoms, 256 k-points, 1,575-point k-mesh for the density of states): 16 to 17 s each on 16 vCPUs (AMD EPYC).", "Of these, the runs added for the analysis of the shells (methods run: r²SCAN) used 4.5 vCPU-minutes.", "Of these, the runs added for the analysis of the Fermi level (methods run: r²SCAN) used 4.3 vCPU-minutes.", "A calculation may also rest on runs that weren't added for it."]}}